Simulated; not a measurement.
{"formula": "Mg2Ga", "space_group": "P-62c", "property": "surface energy and work function", "of": {"face": "(1 0 -1 0)", "termination": "Mg, with Mg at 0.15 Å and 2 Ga at 0.41 Å beneath it as cut"}, "method": {"name": "r²SCAN on a slab", "program": "dft", "known_error": "In our r²SCAN tests, work functions were 0.2 eV too low on average and up to 0.7 (37 faces of 16 crystals), and five elements' mean surface energies within 21% of measurement; compounds' are untested."}, "notes": ["The surface stress is rough: in our test on one face of a metal, it went from 0.8 to 1.9 N/m with the mesh and the thickness.", "The cut breaks 22.6 Mg–Ga (2.82 to 2.99 Å) and 15.1 Mg–Mg (3.13 Å) bonds per nm², for the two new faces together.", "The slab is bare and stoichiometric. A learned potential (PET-OMat) chose its cut and starting positions, from which r²SCAN relaxed it. A reconstruction may have been missed, and no other thickness was tried."], "values": {"surface_energy_J_per_m2": 0.77, "work_function_eV": 3.89, "tensile_surface_stress_averaged_over_directions_N_per_m": 1.4, "outer_atoms_move_out_from_slab_middle_A": {"Mg": -0.04}}, "structure": {"cell": {"a": 7.718, "c": 6.869}, "sites": [["Mg", "6g", 0.2777, 0, 0], ["Mg", "6h", 0.0219, 0.6269, 0.25], ["Ga", "2b", 0, 0, 0.25], ["Ga", "4f", "1/3", "2/3", 0.5347]], "relaxed_in": "r²SCAN", "starting_structure": "a measured one from the Crystallography Open Database", "slab": {"atoms": 36, "thickness_A": 13.4, "surface_cell": {"a": 6.87, "b": 7.72, "gamma": 90.0}}}, "ground_state": {"method": "r²SCAN", "program": "dft", "energy_above_hull_meV_per_atom": 0, "magnetic_order": "none"}, "run_times": {"this_property": ["The learned potential PET-OMat, first guess at the structure, which DFT may not use (18 atoms): 7 s on 4 vCPUs (Intel Xeon).", "The learned potential PET-OMat, screening and relaxations of candidate slabs, 5 runs: from 80 s (at most 112 atoms, 1 face) to 2.8 min (at most 112 atoms, 12 faces) on 16 vCPUs, summing to 8.7 min.", "r²SCAN relaxation in a fixed cell, 5 runs (cell with vacuum): from 24 s (36 atoms, 25 k-points, 4 steps) to 6.3 min (72 atoms, 15 k-points, 14 steps) on 16 vCPUs (AMD EPYC), summing to 13 min.", "r²SCAN single point, 7 runs: from 26 s (36 atoms, 49 k-points, cell with vacuum) to 4.6 min (108 atoms, 24 k-points, cell with vacuum) on 16 vCPUs (AMD EPYC), summing to 13 min.", "r²SCAN single point, 2 runs: 73 s (18 atoms, 560 k-points) and 3.0 min (36 atoms, 336 k-points) on 16 vCPUs (AMD EPYC).", "r²SCAN single point (18 atoms, 490 k-points): 33 s on 4 vCPUs (Intel Xeon 6975P-C).", "Together these used 10 vCPU-hours.", "These runs were for 5 cuts of its faces together."]}}